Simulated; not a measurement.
{"material": "amorphous SiO₂/largely crystalline HfO₂ with an oxide layer of 50% B and 50% Bi", "family": "dipole layers between amorphous silica and largely crystalline hafnia", "design": {"dopant": "Bi", "codopant": "B", "share": 50}, "added_cations_1e14_per_cm2": {"B": 3.63, "Bi": 3.63}, "method": "Learned potentials made this structure. NEP89 quenched the two films, and PET-MAD relaxed them, and then, with every mass set to 25 u, melted the middle of the stack at 5000 K, held it at 3200 K for 4.5 ps, cooled it to 1400 K in 9 ps and then to 100 K, and relaxed it. r²SCAN at 500 eV (PAW, Γ point, dipole correction) then relaxed it for up to 12 steps, towards 0.12 eV/Å. Atoms tagged 0 stayed where the potentials put them, and those tagged 2 moved as one body. The undoped stacks' and crystalline oxides' values were calculated beforehand in the DFT code, with the same PAW files. A threshold shift is the vacuum step of a blank, which is the same stack with a layer of HfO₂, less this stack's.", "check_against_measurements": "This method missed its check: for six elements, differences between mean shifts were 0.32 V off, where 0.25 was allowed and predicting no change gives 0.44. That supports a large change's direction, and not its size. The other quantities are unchecked. No measured shift was compared for B. No measured shift was compared for Bi.", "limits": "There is no silicon channel, gate metal or fixed charge, and the layer was put at the interface by hand. The potentials have no explicit long-range electrostatics. PET-MAD's energies favour large dipoles more than r²SCAN's do, so it probably exaggerates differences between layers. The slab's free faces can set its gap. The melt's height is fixed by an assumed volume for each oxide, which the added thickness mostly repeats.", "note": "This is one small glass. Its step scatters from glass to glass by 0.6 to 1.2 V, depending on the layer, so only the mean of many is a prediction. A state's shares are as the DFT code divides it among the atoms, and another division would give other shares.", "zero_of_the_shifts": "The blank only adds HfO₂ to HfO₂, which should shift nothing, yet its vacuum step lies 0.26 ± 0.05 V from that of the stack with no layer, for an unknown cause. So the zero of these shifts is unsure by about that much, and those from the blank were mostly more negative than the measured ones.", "threshold_shift_of_all_cells_V": {"mean": -0.601, "standard_error": 0.066, "cells": 128, "mean_from_the_stack_with_no_layer": -0.336}, "r2SCAN": {"vacuum_step_hafnia_less_silica_eV": -1.149, "slab_gap_eV": 4.297, "highest_filled_state_shares": {"O": 0.95, "Si": 0.0, "Hf": 0.05, "B": 0.0, "Bi": 0.0}, "lowest_empty_state_shares": {"O": 0.45, "Si": 0.0, "Hf": 0.1, "B": 0.0, "Bi": 0.45}, "threshold_shift_V": -0.779, "largest_force_left_eV_per_angstrom": 0.33, "dopants": {"B": {"effective_coordination_number": 2.71, "oxygen_bond_angstrom": 1.346, "share_of_its_oxygens_on_Si": 0.2, "share_of_its_oxygens_on_Hf": 0.5}, "Bi": {"effective_coordination_number": 3.56, "oxygen_bond_angstrom": 2.188, "share_of_its_oxygens_on_Si": 0.29, "share_of_its_oxygens_on_Hf": 0.57}}, "Si_O_Si_bridges": 45, "oxygens_on_one_Si": 6, "O_O_bonds": 0}, "structure_from_the_learned_potentials": {"cell_angstrom": [10.5, 10.5, 29.0], "elements": "O O O O Si O O Si Si Si O O Si O O O O Si Si O O O O O Si Si O Si O O O O O Si Si Si O Si Si Si Si O O O O O O Si O O O O O O O O O O Si Si Si O O Si O O Si O O O Si O O O O O Hf O O Hf O O O O Hf O O O O O O O Hf O Hf O Hf O O Hf O O Hf Hf Hf Hf O Hf Hf O O Hf O O Hf O O O O O O Hf Hf O Hf O O O O O Hf Hf Hf O O Hf O Hf O O Hf O O O B O Bi Bi Bi O O O O Bi O O O B B O O O O B", "tags": "10110100000110001001000101100101011111111000110110010101111011101001000121111222212212211111221112221112111221121212212121112112121222221221122211111111111111111111", "positions_angstrom": [[2.247, 6.338, 10.325], [8.428, 9.501, 7.347], [1.199, 2.572, 9.581], [0.559, 6.538, 12.634], [6.46, 1.243, 5.87], [7.193, 6.58, 11.566], [7.334, 5.438, 5.587], [0.918, 10.482, 6.385], [5.293, 10.36, 8.115], [8.407, 6.592, 6.046], [3.147, 2.494, 5.954], [9.008, 4.926, 12.568], [7.382, 8.168, 11.29], [2.041, 4.934, 5.924], [6.105, 4.55, 7.837], [6.341, 0.931, 7.463], [5.115, 10.39, 9.7], [0.314, 2.493, 8.197], [7.405, 8.448, 8.042], [1.782, 10.057, 9.985], [0.814, 1.424, 7.107], [8.409, 8.034, 5.215], [5.873, 8.886, 7.654], [4.668, 5.314, 9.959], [0.693, 5.272, 6.791], [4.732, 9.293, 10.81], [5.594, 1.938, 12.123], [3.574, 0.929, 5.999], [9.287, 2.164, 8.59], [5.283, 2.77, 9.637], [3.861, 0.274, 7.474], [3.64, 9.974, 11.82], [2.281, 0.068, 5.487], [0.504, 9.475, 9.164], [0.784, 7.966, 13.409], [10.449, 5.223, 11.907], [4.0, 6.469, 12.26], [0.854, 6.512, 9.557], [9.004, 1.299, 9.936], [7.414, 5.098, 12.233], [2.047, 10.271, 11.567], [7.872, 6.982, 7.538], [10.147, 10.115, 5.436], [5.003, 0.852, 5.2], [6.042, 9.024, 11.724], [0.205, 7.982, 9.666], [0.218, 3.897, 7.456], [6.355, 2.494, 10.839], [1.749, 1.339, 11.917], [9.927, 5.966, 6.02], [1.153, 6.205, 8.019], [4.262, 7.936, 10.097], [7.592, 0.254, 5.21], [1.184, 9.207, 12.408], [3.555, 4.084, 7.964], [7.445, 1.376, 10.312], [1.975, 7.727, 14.458], [7.066, 3.925, 11.161], [0.82, 2.469, 11.18], [6.264, 4.364, 6.205], [3.808, 6.472, 10.683], [9.713, 10.363, 9.618], [10.299, 5.528, 10.308], [4.898, 4.13, 8.878], [9.783, 1.945, 11.216], [6.743, 2.852, 5.756], [3.355, 4.049, 6.338], [0.903, 3.881, 11.995], [0.94, 9.397, 7.589], [4.732, 4.597, 5.65], [8.635, 9.6, 5.738], [7.561, 8.435, 9.686], [4.702, 9.459, 21.984], [5.724, 9.931, 16.021], [5.285, 4.345, 16.432], [3.348, 4.268, 20.098], [9.99, 4.116, 18.201], [7.471, 0.713, 23.744], [2.174, 9.457, 21.778], [0.931, 2.459, 23.366], [7.471, 7.715, 23.756], [5.668, 6.292, 18.842], [7.471, 4.208, 23.75], [5.028, 4.213, 23.792], [4.734, 0.572, 18.54], [5.028, 7.707, 23.795], [4.707, 2.461, 21.979], [8.28, 7.701, 19.937], [0.838, 2.364, 18.01], [6.163, 3.949, 19.423], [8.462, 5.543, 17.958], [3.381, 0.692, 20.133], [6.176, 2.46, 23.373], [9.95, 9.459, 21.987], [4.57, 4.391, 18.275], [0.842, 4.148, 19.8], [7.315, 2.347, 19.636], [5.029, 0.712, 23.795], [7.422, 5.968, 21.795], [6.175, 9.459, 23.376], [3.309, 9.564, 18.13], [0.608, 5.844, 17.947], [10.037, 0.806, 18.408], [0.926, 5.96, 23.369], [2.119, 2.466, 19.627], [1.911, 9.495, 19.636], [9.576, 1.184, 16.173], [3.588, 7.71, 22.264], [6.171, 5.96, 23.376], [8.731, 2.464, 18.26], [8.707, 0.67, 20.124], [8.835, 7.711, 22.277], [3.741, 2.444, 18.258], [7.421, 9.461, 21.791], [7.411, 5.745, 19.619], [4.705, 5.962, 21.976], [10.284, 4.213, 23.797], [6.792, 1.891, 14.921], [2.224, 7.713, 23.742], [0.571, 9.607, 18.029], [9.951, 5.963, 21.983], [1.882, 5.911, 19.629], [7.398, 9.589, 19.688], [3.223, 5.95, 18.064], [3.591, 4.211, 22.261], [6.085, 0.75, 20.078], [3.272, 7.72, 20.112], [2.178, 2.462, 21.778], [8.632, 4.158, 20.168], [2.225, 4.207, 23.735], [4.348, 7.717, 18.338], [3.593, 0.71, 22.261], [8.839, 4.212, 22.276], [10.284, 0.711, 23.795], [9.954, 2.463, 21.983], [0.93, 9.457, 23.368], [0.748, 7.7, 19.727], [8.842, 0.711, 22.273], [2.224, 0.708, 23.732], [5.745, 9.126, 18.759], [7.544, 0.449, 16.22], [2.175, 5.966, 21.782], [10.282, 7.708, 23.8], [7.427, 2.466, 21.789], [10.316, 2.314, 15.876], [1.029, 2.052, 15.113], [7.091, 3.99, 15.473], [9.948, 7.66, 17.988], [5.458, 0.548, 13.671], [8.357, 9.948, 17.871], [4.812, 7.727, 16.388], [4.861, 8.559, 14.249], [6.41, 1.446, 17.688], [3.8, 6.665, 14.323], [3.387, 1.285, 14.667], [7.952, 9.816, 14.434], [9.913, 8.469, 14.163], [5.166, 8.754, 15.57], [8.755, 9.047, 13.649], [8.508, 8.771, 12.291], [0.883, 0.758, 19.955], [9.983, 3.584, 16.132], [6.58, 4.943, 13.615], [2.216, 1.655, 14.897]]}, "structure_after_r2SCAN": {"cell_angstrom": [10.5, 10.5, 29.0], "elements": "O O O O Si O O Si Si Si O O Si O O O O Si Si O O O O O Si Si O Si O O O O O Si Si Si O Si Si Si Si O O O O O O Si O O O O O O O O O O Si Si Si O O Si O O Si O O O Si O O O O O Hf O O Hf O O O O Hf O O O O O O O Hf O Hf O Hf O O Hf O O Hf Hf Hf Hf O Hf Hf O O Hf O O Hf O O O O O O Hf Hf O Hf O O O O O Hf Hf Hf O O Hf O Hf O O Hf O O O B O Bi Bi Bi O O O O Bi O O O B B O O O O B", "tags": "10110100000110001001000101100101011111111000110110010101111011101001000121111222212212211111221112221112111221121212212121112112121222221221122211111111111111111111", "positions_angstrom": [[2.292, 6.416, 10.299], [8.428, 9.501, 7.347], [1.214, 2.516, 9.568], [0.71, 6.398, 12.605], [6.46, 1.243, 5.87], [7.224, 6.496, 11.484], [7.334, 5.438, 5.587], [0.918, 10.482, 6.385], [5.293, 10.36, 8.115], [8.407, 6.592, 6.046], [3.147, 2.494, 5.954], [9.083, 4.872, 12.506], [7.443, 8.081, 11.242], [2.041, 4.934, 5.924], [6.105, 4.55, 7.837], [6.341, 0.931, 7.463], [5.157, 10.39, 9.706], [0.314, 2.493, 8.197], [7.405, 8.448, 8.042], [1.82, 9.933, 9.981], [0.814, 1.424, 7.107], [8.409, 8.034, 5.215], [5.873, 8.886, 7.654], [4.679, 5.302, 9.963], [0.693, 5.272, 6.791], [4.808, 9.265, 10.802], [5.729, 1.892, 12.142], [3.574, 0.929, 5.999], [9.287, 2.164, 8.59], [5.269, 2.763, 9.649], [3.861, 0.274, 7.474], [3.704, 9.9, 11.811], [2.281, 0.068, 5.487], [0.511, 9.43, 9.162], [0.915, 7.814, 13.398], [10.544, 5.126, 11.874], [4.067, 6.53, 12.22], [0.881, 6.504, 9.556], [9.02, 1.266, 9.915], [7.49, 5.02, 12.133], [2.112, 10.157, 11.554], [7.872, 6.982, 7.538], [10.147, 10.115, 5.436], [5.003, 0.852, 5.2], [6.126, 8.964, 11.71], [0.161, 7.941, 9.651], [0.218, 3.897, 7.456], [6.393, 2.448, 10.8], [1.779, 1.224, 11.873], [9.927, 5.966, 6.02], [1.153, 6.205, 8.019], [4.366, 7.926, 10.041], [7.592, 0.254, 5.21], [1.288, 9.083, 12.426], [3.555, 4.084, 7.964], [7.458, 1.311, 10.262], [2.071, 7.559, 14.478], [7.164, 3.865, 11.042], [0.852, 2.367, 11.165], [6.264, 4.364, 6.205], [3.854, 6.498, 10.649], [9.745, 10.344, 9.6], [10.389, 5.45, 10.285], [4.898, 4.13, 8.878], [9.8, 1.888, 11.21], [6.743, 2.852, 5.756], [3.355, 4.049, 6.338], [0.966, 3.772, 11.981], [0.94, 9.397, 7.589], [4.732, 4.597, 5.65], [8.635, 9.6, 5.738], [7.594, 8.42, 9.664], [5.346, 8.604, 21.687], [6.033, 9.618, 16.132], [5.884, 3.731, 16.236], [3.95, 3.434, 19.824], [10.535, 3.285, 17.956], [8.115, -0.142, 23.447], [2.817, 8.602, 21.481], [1.575, 1.604, 23.07], [8.115, 6.86, 23.459], [6.285, 5.472, 18.555], [8.114, 3.353, 23.453], [5.672, 3.358, 23.496], [5.315, -0.257, 18.233], [5.671, 6.852, 23.498], [5.35, 1.606, 21.682], [8.919, 6.866, 19.619], [1.367, 1.564, 17.726], [6.74, 3.176, 19.31], [9.0, 4.706, 17.665], [3.987, -0.174, 19.832], [6.82, 1.605, 23.076], [10.593, 8.604, 21.69], [5.185, 3.521, 18.054], [1.447, 3.313, 19.525], [7.888, 1.539, 19.358], [5.673, -0.143, 23.498], [8.066, 5.113, 21.498], [6.818, 8.604, 23.079], [3.855, 8.694, 17.826], [1.165, 4.996, 17.673], [10.63, -0.03, 18.108], [1.57, 5.105, 23.072], [2.694, 1.628, 19.341], [2.512, 8.641, 19.343], [10.14, 0.449, 15.815], [4.232, 6.854, 21.967], [6.814, 5.105, 23.079], [9.225, 1.581, 17.859], [9.335, -0.142, 19.837], [9.479, 6.856, 21.98], [4.257, 1.621, 17.978], [8.065, 8.606, 21.494], [7.991, 4.91, 19.351], [5.349, 5.106, 21.679], [10.927, 3.358, 23.5], [7.366, 1.619, 14.801], [2.868, 6.858, 23.445], [1.092, 8.752, 17.76], [10.595, 5.108, 21.686], [2.496, 5.07, 19.34], [7.995, 8.769, 19.4], [3.832, 5.1, 17.776], [4.235, 3.356, 21.964], [6.717, -0.094, 19.764], [3.887, 6.873, 19.813], [2.822, 1.607, 21.481], [9.272, 3.294, 19.829], [2.868, 3.352, 23.438], [4.968, 6.869, 18.037], [4.237, -0.145, 21.964], [9.483, 3.357, 21.979], [10.928, -0.144, 23.499], [10.597, 1.608, 21.686], [1.573, 8.602, 23.071], [1.35, 6.846, 19.434], [9.485, -0.144, 21.976], [2.868, -0.148, 23.435], [6.293, 8.275, 18.605], [8.058, 0.149, 16.151], [2.819, 5.111, 21.485], [10.926, 6.853, 23.503], [8.07, 1.61, 21.492], [10.787, 1.627, 15.553], [1.492, 1.472, 14.766], [7.614, 3.766, 15.18], [10.5, 6.804, 17.715], [5.875, 0.427, 13.638], [8.808, 9.302, 17.57], [5.568, 7.218, 16.131], [4.887, 8.507, 14.335], [6.833, 1.015, 17.56], [3.935, 6.564, 14.272], [3.992, 1.321, 14.628], [8.03, 9.521, 14.348], [10.004, 8.227, 14.107], [5.525, 8.467, 15.543], [8.871, 8.802, 13.567], [8.636, 8.599, 12.203], [1.489, -0.081, 19.642], [10.418, 2.868, 15.876], [6.692, 4.794, 13.518], [2.756, 1.4, 14.723]]}, "run_times": ["melt and quench of 2 cells with the learned potential PET-MAD, 64 runs (164 atoms): 2,165 to 8,249 s each on 4 vCPUs (AMD EPYC, Intel Xeon).", "r²SCAN relaxation, 128 runs (164 atoms): 113 to 926 s each on 16 vCPUs (AMD EPYC, Intel Xeon).", "HSE06 single point, 4 runs (164 atoms): 850 to 1,168 s each on 16 vCPUs (Intel Xeon)."]}